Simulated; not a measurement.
{"material": "amorphous SiO₂/largely crystalline HfO₂ with an oxide layer of 75% P and 25% Li", "family": "dipole layers between amorphous silica and largely crystalline hafnia", "design": {"dopant": "Li", "codopant": "P", "share": 75}, "added_cations_1e14_per_cm2": {"Li": 1.81, "P": 5.44}, "method": "Learned potentials made this structure. NEP89 quenched the two films, and PET-MAD relaxed them, and then, with every mass set to 25 u, melted the middle of the stack at 5000 K, held it at 3200 K for 4.5 ps, cooled it to 1400 K in 9 ps and then to 100 K, and relaxed it. r²SCAN at 500 eV (PAW, Γ point, dipole correction) then relaxed it for up to 12 steps, towards 0.12 eV/Å. Atoms tagged 0 stayed where the potentials put them, and those tagged 2 moved as one body. The undoped stacks' and crystalline oxides' values were calculated beforehand in the DFT code, with the same PAW files. A threshold shift is the vacuum step of a blank, which is the same stack with a layer of HfO₂, less this stack's. In trials with P alone, no chain of bonds joined the silica to the hafnia in 3 of 16 cells. The shift of such a cell is that of two separate faces with the oxide between them, and not of a bonded gate stack.", "check_against_measurements": "This method missed its check: for six elements, differences between mean shifts were 0.32 V off, where 0.25 was allowed and predicting no change gives 0.44. That supports a large change's direction, and not its size. The other quantities are unchecked. No measured shift was compared for Li. No measured shift was compared for P.", "limits": "There is no silicon channel, gate metal or fixed charge, and the layer was put at the interface by hand. The potentials have no explicit long-range electrostatics. PET-MAD's energies favour large dipoles more than r²SCAN's do, so it probably exaggerates differences between layers. The slab's free faces can set its gap. The melt's height is fixed by an assumed volume for each oxide, which the added thickness mostly repeats.", "note": "This is one small glass. Its step scatters from glass to glass by 0.6 to 1.2 V, depending on the layer, so only the mean of many is a prediction. A state's shares are as the DFT code divides it among the atoms, and another division would give other shares.", "zero_of_the_shifts": "The blank only adds HfO₂ to HfO₂, which should shift nothing, yet its vacuum step lies 0.26 ± 0.05 V from that of the stack with no layer, for an unknown cause. So the zero of these shifts is unsure by about that much, and those from the blank were mostly more negative than the measured ones.", "threshold_shift_of_all_cells_V": {"mean": -0.681, "standard_error": 0.123, "cells": 127, "mean_from_the_stack_with_no_layer": -0.417}, "r2SCAN": {"vacuum_step_hafnia_less_silica_eV": -0.358, "slab_gap_eV": 4.055, "highest_filled_state_shares": {"Si": 0.0, "O": 0.95, "Hf": 0.05, "P": 0.0, "Li": 0.0}, "lowest_empty_state_shares": {"Si": 0.0, "O": 0.46, "Hf": 0.54, "P": 0.0, "Li": 0.0}, "threshold_shift_V": -1.035, "largest_force_left_eV_per_angstrom": 0.425, "dopants": {"Li": {"effective_coordination_number": 2.79, "oxygen_bond_angstrom": 1.936, "share_of_its_oxygens_on_Si": 0.17, "share_of_its_oxygens_on_Hf": 0.17}, "P": {"effective_coordination_number": 3.92, "oxygen_bond_angstrom": 1.538, "share_of_its_oxygens_on_Si": 0.09, "share_of_its_oxygens_on_Hf": 0.7}}, "Si_O_Si_bridges": 47, "oxygens_on_one_Si": 2, "O_O_bonds": 0}, "structure_from_the_learned_potentials": {"cell_angstrom": [10.5, 10.5, 30.0], "elements": "Si O O O O O O O O O Si Si O Si O O O O O Si O O Si Si Si O O Si O O O O O Si Si Si Si O O O Si O Si O O Si O Si O O O O O O O Si Si O O Si O Si Si O O Si O O O O O Si Hf Hf O Hf Hf O O O Hf O Hf O O O O O O O O O O O Hf Hf O O O O O O O O O O O Hf O O O Hf O Hf Hf O Hf O O Hf O Hf Hf O O Hf O O Hf O O Hf Hf O Hf O O O Hf O Hf O O Hf O P O O O O O O O P Li O O P O O O P Li O P P O O", "tags": "010010000000111110100001100110100011110101010110101010110010011000011110111212122212222222211122112221121221121212111212122211122111212111121221111111111111111111111111", "positions_angstrom": [[1.001, 0.464, 6.405], [0.783, 9.254, 10.106], [0.733, 9.462, 5.778], [10.414, 1.648, 6.063], [2.695, 8.742, 11.922], [9.079, 9.995, 8.742], [3.467, 5.588, 7.617], [7.79, 6.24, 5.417], [2.524, 7.428, 5.792], [0.857, 7.606, 7.73], [3.625, 1.691, 6.868], [9.263, 5.832, 5.999], [9.376, 1.864, 12.452], [4.171, 9.326, 11.717], [6.822, 1.265, 12.4], [7.517, 3.814, 12.288], [7.157, 6.479, 11.83], [1.061, 4.887, 7.966], [0.789, 0.021, 12.393], [0.24, 6.236, 8.359], [2.949, 3.075, 7.355], [9.174, 3.035, 8.096], [0.988, 7.881, 6.127], [7.998, 5.152, 11.504], [2.234, 4.084, 11.296], [4.939, 6.402, 5.468], [7.831, 2.153, 6.038], [0.366, 1.514, 11.82], [0.049, 6.474, 9.919], [4.55, 7.909, 7.549], [4.946, 1.692, 10.581], [6.599, 3.22, 8.096], [0.977, 0.293, 8.01], [2.572, 4.368, 8.229], [7.931, 2.301, 11.85], [0.059, 10.438, 9.269], [0.211, 6.332, 11.511], [7.407, 8.916, 10.581], [10.41, 6.859, 5.407], [5.313, 8.271, 12.149], [3.802, 6.824, 6.584], [7.92, 2.255, 10.24], [9.294, 2.764, 6.473], [7.975, 4.789, 9.902], [5.089, 1.95, 6.201], [6.417, 7.71, 11.115], [2.748, 4.105, 9.782], [7.906, 3.385, 9.073], [1.412, 2.745, 11.609], [3.947, 0.714, 8.102], [4.372, 0.157, 12.615], [9.305, 6.053, 7.624], [10.497, 1.207, 10.253], [6.349, 5.993, 7.578], [1.516, 5.434, 11.771], [5.224, 1.451, 12.198], [7.565, 9.588, 9.072], [6.233, 4.165, 5.642], [0.323, 7.795, 12.201], [6.339, 5.727, 5.972], [6.504, 0.295, 8.847], [4.956, 0.534, 9.373], [1.14, 9.099, 11.672], [2.498, 0.951, 5.957], [7.126, 8.416, 8.053], [6.422, 2.822, 6.509], [9.533, 4.225, 5.747], [9.474, 5.478, 12.059], [5.64, 7.098, 9.839], [2.778, 3.602, 14.382], [4.418, 9.712, 10.152], [5.906, 7.376, 8.284], [1.798, 4.746, 19.888], [7.462, 0.319, 19.147], [3.839, 2.221, 17.881], [8.84, 7.007, 24.164], [5.344, 8.396, 20.414], [1.836, 8.262, 22.58], [6.059, 1.303, 20.027], [1.839, 0.287, 22.775], [3.589, 9.674, 23.064], [5.339, 8.262, 22.582], [7.161, 5.394, 19.207], [0.092, 5.858, 24.588], [3.589, 3.051, 24.535], [8.839, 5.535, 22.778], [0.089, 8.297, 24.537], [5.337, 3.011, 22.579], [7.085, 3.05, 24.534], [7.088, 8.3, 24.54], [3.59, 0.611, 24.588], [0.282, 8.191, 18.937], [3.47, 4.3, 20.939], [8.222, 6.049, 17.544], [3.589, 4.422, 23.064], [0.089, 9.672, 23.066], [3.284, 1.663, 20.692], [8.495, 3.569, 18.577], [0.09, 3.049, 24.533], [7.088, 0.61, 24.593], [1.839, 3.012, 22.579], [7.2, 9.314, 20.808], [0.058, 4.317, 20.975], [3.59, 5.86, 24.591], [1.927, 6.604, 20.259], [8.838, 8.262, 22.582], [5.341, 0.286, 22.774], [8.989, 3.127, 20.472], [3.694, 8.142, 18.765], [5.338, 5.536, 22.775], [0.856, 2.021, 13.957], [7.088, 9.673, 23.068], [3.002, 1.213, 15.133], [1.84, 7.007, 24.162], [4.903, 2.768, 20.54], [7.134, 0.848, 17.142], [10.133, 8.977, 17.195], [8.838, 0.286, 22.779], [3.63, 9.333, 21.008], [5.34, 1.758, 24.162], [8.525, 6.509, 20.141], [8.839, 1.758, 24.164], [5.338, 7.008, 24.164], [7.087, 5.861, 24.588], [5.177, 7.484, 16.787], [2.677, 0.608, 17.12], [7.161, 4.091, 20.85], [0.09, 0.61, 24.589], [1.84, 1.759, 24.162], [0.333, 9.686, 20.966], [0.724, 2.621, 19.234], [1.465, 1.168, 20.462], [7.088, 4.423, 23.064], [8.53, 9.133, 18.556], [0.09, 4.423, 23.063], [2.007, 10.493, 19.013], [5.77, 6.606, 19.863], [1.167, 9.955, 16.547], [9.124, 8.316, 20.297], [1.842, 5.537, 22.772], [10.105, 3.093, 17.385], [3.585, 8.301, 24.534], [8.838, 3.012, 22.58], [1.97, 8.51, 20.105], [8.884, 2.141, 15.729], [8.519, 0.872, 16.508], [10.178, 7.104, 16.434], [0.123, 5.161, 18.128], [4.853, 5.077, 14.034], [8.906, 1.203, 20.245], [5.807, 9.259, 18.57], [4.09, 9.768, 16.854], [9.534, 0.962, 17.71], [4.699, 8.596, 17.642], [5.068, 5.9, 15.745], [2.941, 4.507, 18.228], [1.411, 2.559, 16.336], [1.98, 2.305, 14.896], [9.648, 4.618, 16.045], [5.344, 3.944, 18.851], [3.635, 4.15, 12.089], [9.66, 5.788, 17.044], [9.744, 1.11, 14.285], [8.885, 10.096, 15.734], [4.196, 3.734, 17.753], [4.113, 3.921, 13.543], [4.872, 2.576, 13.346], [4.718, 4.198, 16.451]]}, "structure_after_r2SCAN": {"cell_angstrom": [10.5, 10.5, 30.0], "elements": "Si O O O O O O O O O Si Si O Si O O O O O Si O O Si Si Si O O Si O O O O O Si Si Si Si O O O Si O Si O O Si O Si O O O O O O O Si Si O O Si O Si Si O O Si O O O O O Si Hf Hf O Hf Hf O O O Hf O Hf O O O O O O O O O O O Hf Hf O O O O O O O O O O O Hf O O O Hf O Hf Hf O Hf O O Hf O Hf Hf O O Hf O O Hf O O Hf Hf O Hf O O O Hf O Hf O O Hf O P O O O O O O O P Li O O P O O O P Li O P P O O", "tags": "010010000000111110100001100110100011110101010110101010110010011000011110111212122212222222211122112221121221121212111212122211122111212111121221111111111111111111111111", "positions_angstrom": [[1.001, 0.464, 6.405], [0.79, 9.244, 10.109], [0.733, 9.462, 5.778], [10.414, 1.648, 6.063], [2.716, 8.725, 11.891], [9.079, 9.995, 8.742], [3.467, 5.588, 7.617], [7.79, 6.24, 5.417], [2.524, 7.428, 5.792], [0.857, 7.606, 7.73], [3.625, 1.691, 6.868], [9.263, 5.832, 5.999], [9.465, 1.994, 12.48], [4.2, 9.284, 11.706], [6.922, 1.179, 12.335], [7.543, 3.787, 12.292], [7.213, 6.469, 11.824], [1.061, 4.887, 7.966], [0.84, 0.023, 12.373], [0.24, 6.236, 8.359], [2.949, 3.075, 7.355], [9.174, 3.035, 8.096], [0.988, 7.881, 6.127], [8.03, 5.129, 11.509], [2.283, 4.045, 11.344], [4.939, 6.402, 5.468], [7.831, 2.153, 6.038], [0.386, 1.479, 11.794], [0.06, 6.457, 9.921], [4.55, 7.909, 7.549], [4.969, 1.667, 10.58], [6.599, 3.22, 8.096], [0.977, 0.293, 8.01], [2.572, 4.368, 8.229], [7.984, 2.283, 11.834], [0.061, 10.416, 9.27], [0.248, 6.307, 11.512], [7.412, 8.906, 10.575], [10.41, 6.859, 5.407], [5.326, 8.217, 12.135], [3.802, 6.824, 6.584], [7.95, 2.248, 10.228], [9.294, 2.764, 6.473], [7.988, 4.78, 9.904], [5.089, 1.95, 6.201], [6.448, 7.685, 11.111], [2.782, 4.092, 9.804], [7.906, 3.385, 9.073], [1.449, 2.697, 11.633], [3.947, 0.714, 8.102], [4.439, 0.11, 12.6], [9.305, 6.053, 7.624], [10.468, 1.188, 10.248], [6.349, 5.993, 7.578], [1.55, 5.408, 11.762], [5.316, 1.382, 12.176], [7.565, 9.588, 9.072], [6.233, 4.165, 5.642], [0.349, 7.772, 12.194], [6.339, 5.727, 5.972], [6.504, 0.295, 8.847], [4.958, 0.516, 9.372], [1.16, 9.088, 11.676], [2.498, 0.951, 5.957], [7.126, 8.416, 8.053], [6.422, 2.822, 6.509], [9.533, 4.225, 5.747], [9.518, 5.428, 12.054], [5.668, 7.073, 9.834], [3.165, 3.429, 14.704], [4.442, 9.679, 10.137], [5.906, 7.376, 8.284], [2.414, 4.42, 20.405], [7.843, 0.036, 19.572], [4.376, 1.902, 18.02], [9.415, 6.748, 24.562], [5.87, 8.098, 20.82], [2.411, 8.002, 22.978], [6.358, 0.933, 20.419], [2.415, 0.027, 23.173], [4.164, 9.414, 23.462], [5.914, 8.002, 22.98], [7.714, 5.152, 19.584], [0.667, 5.598, 24.986], [4.164, 2.791, 24.933], [9.414, 5.275, 23.176], [0.664, 8.038, 24.935], [5.912, 2.751, 22.977], [7.66, 2.79, 24.932], [7.664, 8.04, 24.938], [4.165, 0.351, 24.986], [0.8, 7.952, 19.293], [4.145, 4.145, 21.368], [8.687, 5.781, 17.864], [4.164, 4.163, 23.462], [0.664, 9.412, 23.464], [3.763, 1.638, 20.924], [9.017, 3.355, 18.995], [0.665, 2.789, 24.931], [7.663, 0.35, 24.991], [2.415, 2.752, 22.977], [7.71, 9.025, 21.207], [0.617, 4.08, 21.383], [4.165, 5.6, 24.989], [2.448, 6.312, 20.585], [9.413, 8.002, 22.98], [5.916, 0.026, 23.172], [9.553, 2.852, 20.862], [4.197, 7.858, 19.114], [5.913, 5.277, 23.173], [1.142, 2.069, 14.242], [7.664, 9.413, 23.466], [3.261, 0.964, 15.302], [2.416, 6.747, 24.56], [5.514, 2.589, 20.908], [7.716, 0.666, 17.627], [10.598, 8.705, 17.536], [9.413, 0.026, 23.177], [4.154, 9.07, 21.377], [5.915, 1.498, 24.56], [9.054, 6.299, 20.488], [9.414, 1.498, 24.562], [5.914, 6.748, 24.562], [7.662, 5.601, 24.986], [5.67, 7.186, 17.139], [3.168, 0.281, 17.355], [7.69, 3.819, 21.219], [0.665, 0.35, 24.987], [2.415, 1.499, 24.56], [0.912, 9.442, 21.336], [1.13, 2.326, 19.677], [2.045, 0.877, 20.776], [7.663, 4.164, 23.462], [9.064, 8.954, 18.973], [0.665, 4.163, 23.461], [2.601, 10.245, 19.294], [6.281, 6.306, 20.268], [1.694, 9.577, 16.887], [9.671, 8.1, 20.676], [2.417, 5.277, 23.17], [10.585, 2.861, 17.764], [4.16, 8.041, 24.932], [9.413, 2.752, 22.978], [2.52, 8.219, 20.422], [9.288, 1.946, 16.161], [9.066, 0.628, 16.91], [10.611, 6.849, 16.725], [0.599, 4.912, 18.381], [5.055, 4.962, 14.096], [9.249, 0.96, 20.62], [6.327, 8.921, 18.932], [4.612, 9.469, 17.197], [10.194, 0.756, 17.999], [5.211, 8.295, 18.0], [5.394, 5.679, 16.0], [3.416, 4.082, 18.694], [1.851, 2.383, 16.653], [2.303, 2.134, 15.183], [10.072, 4.356, 16.317], [5.86, 3.625, 19.132], [3.594, 4.084, 12.275], [10.116, 5.523, 17.33], [9.864, 2.699, 14.495], [9.305, 9.798, 16.215], [4.671, 3.425, 18.061], [4.262, 3.823, 13.657], [5.028, 2.514, 13.308], [5.084, 4.037, 16.78]]}, "run_times": ["melt and quench of 2 cells with the learned potential PET-MAD, 64 runs (168 atoms): 2,181 to 4,657 s each on 4 vCPUs (AMD EPYC, Intel Xeon).", "r²SCAN relaxation, 128 runs (168 atoms): 106 to 568 s each on 16 vCPUs (AMD EPYC, Intel Xeon).", "HSE06 single point, 4 runs (168 atoms): 390 to 736 s each on 16 vCPUs (AMD EPYC, Intel Xeon)."]}